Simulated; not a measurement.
{"stack": "amorphous Ta₂O₅ between TiN(001) electrodes", "model": "The clean cell has 270 atoms and an area of 116 Å², with sides of 10.8 and 10.8 Å. It repeats the electrode and the oxide with no vacuum, so it's a shorted capacitor with two interfaces, whose outer planes of metal are 18.3 Å apart. The electrode is 5 atomic planes of rock-salt TiN(001). It has r²SCAN's lattice. The oxide has its exact formula, with no further oxygen for the electrode. So thin a glass lies partly in layers along the electrodes. The learned potential PET-MAD melted the oxide and cooled it over 19 ps to its bulk's density, with springs that kept the electrode whole and the layers from mixing. r²SCAN took the lowest of 3 such stacks, tried 28 local disturbances on it (none of the last round lowered it by over 0.06 eV), and relaxed its atoms and period. It is one model, and a real interface has many structures. A barrier comes from a straight line through the oxide's inner potentials, extended towards the metal, though in a glass they can bend. ", "method": "Plane-wave PAW DFT, with waves that fade out about a cutoff of 510 eV and end at 561, a shifted 2×2×1 k-mesh and 0.2 eV of Gaussian smearing, extrapolated to none. The meta-GGA r²SCAN relaxed all the atoms. The screened hybrid HSE06, the meta-GGA LAK and the GGA PBEsol are single points on its structures. Each functional's last run had a search for lower electronic states, and a free spin unless a note says otherwise. A hybrid gives the oxide the widest gap of these, and is the least suited to the metal. The edges of amorphous Ta₂O₅ are the mean highest filled and lowest empty levels of 6 bulk cells of about 100 atoms. They lie in its bands' tails, lack spin–orbit coupling, and in HSE06 scatter by 0.08 and 0.06 eV. Learned potentials quenched those cells, which were picked from more for a low energy and a wide gap, and DFT relaxed them. The edges are lined up by the potential at the oxide's inner atoms, and followed along its slope to 2 Å from the metal's outer plane.", "known_errors": "Against 10 measured barriers for electrons, in stacks with stoichiometric interfaces, HSE06 was 1.34 eV off on average (42% of their size), mostly too low. That failed our check, as it did no better between like cases than predicting no change. Against 8 measured barriers for electrons, in stacks with oxidised interfaces, HSE06 was 0.80 eV off on average (25% of their size), mostly too low. That failed our check, as it did no better between like cases than predicting no change. A defect's shift of the barrier had the measured sign in 9 of 9 cases in HSE06, as a median over sites, though 7 of those medians were under 0.1 eV. No formation energy or size of a shift was checked.", "notes": ["In LAK, r²SCAN and PBEsol the oxide's inner atoms hold a little charge at the Fermi level, in the tails of the electrode's states or in states of their own."], "barriers_from_the_fermi_level_eV": {"interface 1": {"electrons": {"HSE06": 0.53, "LAK": 0.4, "r²SCAN": 0.38, "PBEsol": 0.34}, "holes": {"HSE06": 4.25, "LAK": 3.52, "r²SCAN": 3.34, "PBEsol": 2.92}}, "interface 2": {"electrons": {"HSE06": 0.82, "LAK": 0.65, "r²SCAN": 0.62, "PBEsol": 0.56}, "holes": {"HSE06": 3.96, "LAK": 3.26, "r²SCAN": 3.1, "PBEsol": 2.69}}}, "rise_of_an_electron's_energy_towards_interface_2_eV_per_nm": {"HSE06": {"amorphous Ta₂O₅": 0.21}, "LAK": {"amorphous Ta₂O₅": 0.18}, "r²SCAN": {"amorphous Ta₂O₅": 0.17}, "PBEsol": {"amorphous Ta₂O₅": 0.16}}, "bader_electrons_gained_by_the_electrode_per_nm2_of_interface": {"HSE06": -1.51, "LAK": -1.44, "r²SCAN": -1.48, "PBEsol": -1.45}, "states_at_the_fermi_level_per_eV_and_oxide_atom_by_distance_from_interface_1": {"HSE06": {"2 Å": 0.076, "4 Å": 0.021, "7 Å": 0.007, "9 Å": 0.003, "11 Å": 0.002, "13 Å": 0.008, "16 Å": 0.065}, "LAK": {"2 Å": 0.108, "4 Å": 0.038, "7 Å": 0.019, "9 Å": 0.009, "11 Å": 0.006, "13 Å": 0.014, "16 Å": 0.09}, "r²SCAN": {"2 Å": 0.114, "4 Å": 0.043, "7 Å": 0.023, "9 Å": 0.012, "11 Å": 0.008, "13 Å": 0.016, "16 Å": 0.096}, "PBEsol": {"2 Å": 0.126, "4 Å": 0.053, "7 Å": 0.031, "9 Å": 0.019, "11 Å": 0.014, "13 Å": 0.021, "16 Å": 0.107}}, "bonds_from_the_electrode_to_the_oxide_in_r²SCAN": {"interface 1": {"N–Ta": {"per_nm2": 3.4, "mean_angstrom": 2.06}, "Ti–O": {"per_nm2": 11.2, "mean_angstrom": 2.15}}, "interface 2": {"N–Ta": {"per_nm2": 4.3, "mean_angstrom": 2.14}, "Ti–O": {"per_nm2": 10.3, "mean_angstrom": 2.12}}}, "structure_in_r²SCAN": {"lattice_angstrom": [[10.79, 0.0, 0.0], [0.0, 10.79, 0.0], [-0.168, -0.109, 26.748]], "atoms_angstrom": ["N 13.01 7.97 -0.04", "N 13.85 3.81 0.02", "N 11.37 5.48 0.04", "N 8.85 7.15 -0.14", "Ti 13.50 5.84 0.02", "Ti 10.94 7.56 0.06", "N 14.66 -0.32 0.12", "N 12.20 1.35 0.02", "N 9.71 3.01 -0.08", "N 7.20 4.66 0.06", "N 4.71 6.30 0.08", "Ti 14.22 1.72 -0.06", "Ti 11.86 3.45 -0.04", "Ti 9.26 5.08 -0.02", "Ti 6.70 6.65 0.07", "N 10.50 -1.15 0.00", "N 8.04 0.49 0.07", "N 5.57 2.14 -0.01", "Ti 12.58 -0.67 0.08", "Ti 10.10 0.86 0.04", "Ti 7.64 2.57 0.07", "Ti 5.12 4.25 0.03", "N 6.33 -2.02 -0.11", "Ti 8.46 -1.51 0.04", "Ti 5.97 0.06 0.08", "Ti 4.26 -2.38 0.10", "N 13.43 5.89 2.11", "N 10.95 7.56 2.12", "Ti 13.02 7.97 2.10", "N 14.26 1.75 2.11", "N 11.78 3.41 2.09", "N 9.29 5.07 2.11", "N 6.79 6.73 2.09", "Ti 13.84 3.82 2.15", "Ti 11.36 5.48 2.11", "Ti 8.88 7.11 2.03", "N 12.59 -0.73 2.14", "N 10.11 0.92 2.12", "N 7.62 2.57 2.14", "N 5.13 4.23 2.11", "Ti 14.66 -0.31 2.17", "Ti 12.19 1.34 2.15", "Ti 9.69 3.02 2.03", "Ti 7.21 4.64 2.14", "Ti 4.71 6.30 2.15", "N 8.45 -1.58 2.08", "N 5.96 0.09 2.16", "Ti 10.52 -1.15 2.12", "Ti 8.04 0.51 2.16", "Ti 5.55 2.14 2.10", "N 4.29 -2.40 2.16", "Ti 6.35 -1.97 2.06", "N 13.01 7.98 4.23", "N 13.84 3.82 4.23", "N 11.35 5.49 4.25", "N 8.87 7.14 4.20", "Ti 13.43 5.90 4.25", "Ti 10.93 7.57 4.20", "N 14.67 -0.32 4.28", "N 12.18 1.34 4.24", "N 9.70 3.00 4.20", "N 7.21 4.66 4.21", "N 4.71 6.32 4.24", "Ti 14.27 1.75 4.27", "Ti 11.76 3.40 4.23", "Ti 9.29 5.07 4.27", "Ti 6.79 6.74 4.20", "N 10.52 -1.16 4.27", "N 8.04 0.50 4.25", "N 5.55 2.16 4.24", "Ti 12.59 -0.74 4.22", "Ti 10.11 0.92 4.25", "Ti 7.63 2.58 4.22", "Ti 5.13 4.24 4.24", "N 6.38 -1.99 4.23", "Ti 8.45 -1.58 4.21", "Ti 5.97 0.08 4.27", "Ti 4.32 -2.40 4.26", "N 13.43 5.90 6.36", "N 10.94 7.56 6.35", "Ti 13.01 7.97 6.36", "N 14.26 1.76 6.36", "N 11.76 3.41 6.36", "N 9.28 5.08 6.34", "N 6.79 6.74 6.36", "Ti 13.82 3.82 6.30", "Ti 11.34 5.51 6.40", "Ti 8.85 7.15 6.35", "N 12.60 -0.74 6.34", "N 10.11 0.92 6.38", "N 7.63 2.58 6.35", "N 5.12 4.25 6.32", "Ti 14.68 -0.33 6.40", "Ti 12.18 1.33 6.32", "Ti 9.68 3.00 6.35", "Ti 7.22 4.67 6.28", "Ti 4.72 6.35 6.33", "N 8.45 -1.58 6.38", "N 5.97 0.08 6.39", "Ti 10.53 -1.19 6.45", "Ti 8.04 0.49 6.34", "Ti 5.57 2.15 6.40", "N 4.31 -2.40 6.40", "Ti 6.39 -1.97 6.38", "N 13.02 7.96 8.42", "N 13.82 3.84 8.38", "N 11.35 5.46 8.58", "N 8.85 7.13 8.44", "Ti 13.47 5.88 8.41", "Ti 10.96 7.54 8.48", "N 14.69 -0.30 8.52", "N 12.19 1.35 8.42", "N 9.70 3.00 8.47", "N 7.20 4.66 8.32", "N 4.70 6.32 8.47", "Ti 14.16 1.87 8.41", "Ti 11.74 3.35 8.46", "Ti 9.22 5.07 8.39", "Ti 6.77 6.73 8.51", "N 10.50 -1.16 8.50", "N 8.06 0.52 8.48", "N 5.57 2.20 8.48", "Ti 12.58 -0.76 8.43", "Ti 10.09 0.98 8.48", "Ti 7.70 2.65 8.43", "Ti 5.13 4.34 8.33", "N 6.39 -2.00 8.50", "Ti 8.41 -1.63 8.56", "Ti 6.12 0.06 8.47", "Ti 4.32 -2.49 8.52", "O 14.17 4.07 13.08", "O -0.83 16.72 15.05", "O -2.91 0.27 15.98", "O 0.50 12.38 16.95", "Ta 2.16 11.57 16.94", "O 3.82 6.51 22.12", "Ta 9.03 6.95 24.49", "O 4.54 17.53 12.37", "Ta 5.72 2.88 20.96", "O -2.11 8.53 14.53", "Ta 2.70 3.82 14.91", "O 1.00 4.04 18.28", "O -3.70 2.22 14.26", "O -5.13 5.85 17.43", "O 3.84 13.61 20.50", "Ta 5.39 1.92 24.55", "O 9.93 1.05 24.70", "O 1.21 13.74 20.80", "Ta 10.66 -1.30 10.56", "O 5.51 1.97 22.68", "Ta -0.95 7.60 15.76", "O 7.36 9.58 20.94", "Ta -0.43 3.35 17.32", "O 6.02 1.05 20.38", "O 0.93 15.04 15.67", "O 5.60 4.52 22.07", "Ta 1.35 3.65 22.79", "O 2.88 12.98 15.86", "O -0.47 -1.46 12.58", "Ta -2.48 8.81 12.66", "O -3.57 10.44 18.36", "Ta -6.50 8.58 12.77", "O -5.28 10.85 14.96", "O 6.70 6.19 10.44", "Ta 5.70 2.27 10.54", "O 8.88 6.82 22.49", "Ta -4.73 11.26 13.24", "Ta 4.07 5.09 11.74", "O 4.85 4.09 10.36", "O 8.37 4.57 13.54", "O -3.63 4.15 16.42", "Ta 9.34 3.02 24.63", "O 2.74 5.41 19.99", "O 1.47 11.46 12.66", "O 12.30 12.12 22.62", "O 5.86 -0.03 24.77", "O 2.42 8.79 12.97", "O 15.07 8.70 10.69", "O -4.69 3.69 19.11", "Ta 3.67 8.89 18.23", "O 3.61 1.72 10.44", "O -6.33 8.20 14.62", "Ta 5.90 8.77 24.49", "Ta 2.57 3.74 19.29", "O 4.28 10.57 12.53", "O 7.79 17.18 19.52", "Ta 11.26 10.91 23.72", "O -5.83 8.91 19.65", "O 5.11 3.95 24.75", "O 1.11 5.42 22.23", "O 3.96 -2.33 24.76", "O 0.17 5.30 12.60", "O 13.12 1.56 18.86", "O 10.39 0.80 10.66", "Ta 0.45 -2.01 19.03", "O 5.45 -1.55 22.68", "O 0.51 8.40 14.94", "O 9.22 11.75 20.72", "O 11.04 7.51 10.60", "O 15.69 14.40 15.27", "O -2.78 0.16 13.13", "Ta -0.40 4.24 14.07", "O -11.21 11.04 14.57", "Ta 9.29 6.63 20.71", "O 10.35 9.82 22.74", "O 9.34 5.10 10.52", "O -5.35 8.73 16.98", "O -7.45 7.35 17.29", "O 14.47 3.85 17.77", "O 3.35 16.41 15.34", "O 9.42 8.56 20.00", "O 8.12 18.15 16.85", "O 11.47 3.42 24.61", "O 7.37 3.20 10.66", "Ta 4.64 5.35 23.43", "O -1.28 2.63 18.80", "Ta 11.22 2.03 11.90", "O 9.02 5.00 24.58", "O -1.06 2.51 12.94", "O -2.57 6.98 12.34", "O 3.12 3.91 23.04", "O 2.52 5.66 10.73", "Ta -6.10 6.84 15.91", "Ta 1.08 9.91 13.87", "Ta 2.12 7.81 24.57", "Ta 11.30 5.57 10.68", "O 5.83 0.31 10.51", "Ta 7.72 5.21 11.57", "O 11.65 3.43 10.66", "Ta -1.99 1.22 14.69", "Ta 5.52 14.30 17.33", "O 5.85 6.69 24.20", "O -10.84 7.76 17.53", "O 11.82 10.36 20.36", "O -1.30 2.92 15.50", "O 7.88 -2.25 24.47", "Ta 3.68 10.56 10.52", "Ta 12.91 0.96 20.72", "O 6.03 4.64 12.61", "Ta 9.42 13.69 20.78", "O -5.37 12.84 12.44", "O 12.64 8.06 22.68", "Ta 5.53 10.08 21.00", "O 8.67 -1.57 10.69", "O 3.66 10.82 21.12", "O -4.44 9.19 12.77", "O 12.40 -0.98 24.77", "O 7.50 2.48 24.69", "O 3.58 1.60 24.78", "O -8.92 -1.04 17.89", "O 12.60 -0.77 10.51", "O 2.11 -0.27 15.33", "Ta -3.18 16.65 17.71", "Ta 2.17 6.85 21.24", "O 10.85 -3.40 24.67", "O -0.72 10.23 18.44", "O 1.22 3.15 13.60", "O 0.36 7.07 20.28", "Ta 8.59 -0.46 19.66", "Ta -4.72 -0.20 16.82", "O 2.43 8.17 19.73", "Ta 6.59 4.18 14.43", "O -5.01 12.49 17.21", "O 7.68 13.94 21.13", "O 13.63 6.04 24.65", "O -4.69 6.01 14.89", "O 4.09 10.70 17.46", "O -1.52 4.95 17.53", "O -1.05 4.82 20.53", "O -0.80 2.99 22.64"]}, "run_times": ["relaxation with r²SCAN (270 atoms): 133 s on 16 vCPUs (AMD EPYC).", "single point with r²SCAN (270 atoms): 689 s on 32 vCPUs (AMD EPYC).", "single point with HSE06 (270 atoms): 236 s on one H200.", "single point with LAK (270 atoms): 605 s on 32 vCPUs (AMD EPYC).", "single point with PBEsol (270 atoms): 385 s on 32 vCPUs (AMD EPYC)."]}